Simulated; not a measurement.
{"formula": "SrGd2O4", "space_group": "Fd-3m", "property": "infrared spectrum", "method": {"name": "r²SCAN, from the harmonic vibrations at Γ and the Born charges, with those charges from Berry phases, and with the electronic permittivity in HSE06", "program": "dft", "known_error": "In our tests of r²SCAN on 200 measured infrared and Raman lines of 41 crystals, half of the frequencies were within 1.6% and nine in ten within 7%, soft ones worst, but no intensity was compared with a measurement; none of those tests was on a magnet."}, "notes": ["In our tests HSE06's electronic permittivity was 5% below the measured one in MnO, and 7 to 25% below PBEsol+U's in four oxides.", "By symmetry, the optical modes are A1g + Eg + 3T2g, seen in Raman spectra alone; 4T1u, seen in infrared spectra alone; and 2A2u + 2Eu + T1g + 2T2u, seen in neither.", "Only a few kinds of bond are examined in naming a mode's motion, so it may also stretch others.", "The magnetic order has less symmetry than the atoms, and the modes are averaged over its domains, so any splitting that it causes is left out.", "The lines are at their harmonic, transverse frequencies. Stability away from Γ wasn't calculated. Intensities are areas, averaged over directions and for a mole of the formula as it's written. A relative one has the largest as 100, and is null where symmetry forbids the line. Only the main shares of the kinetic energy are given.", "The remaining notes are on the crystal's structure and ground state.", "The gap in r²SCAN is typically 20 to 30% too narrow, by our tests.", "r²SCAN can choose the wrong magnetic order, or give one to a crystal that really has none."], "structure": {"origin_choice": 2, "cell": {"a": 9.913}, "sites": [["Sr", "8a", 0.125, 0.125, 0.125], ["Gd", "16d", 0.5, 0.5, 0.5], ["O", "32e", 0.2661, 0.2661, 0.2661]], "relaxed_in": "r²SCAN", "starting_structure": "a guess, made by putting other elements into a known structure and scaling its cell"}, "values": {"infrared_active_lines": 4, "strongest_line_cm-1": 243, "its_intensity_km_per_mol": 3102, "total_intensity_km_per_mol": 5214, "highest_polar_longitudinal_frequency_cm-1": 544, "lines": [{"frequency_cm-1": 73, "symmetry": "T2u", "relative_intensity": null, "raman_active": false, "kinetic_energy": "Gd 96%"}, {"frequency_cm-1": 119, "symmetry": "T1u", "relative_intensity": 0, "raman_active": false, "kinetic_energy": "Sr 51%, Gd 45%"}, {"frequency_cm-1": 135, "symmetry": "Eu", "relative_intensity": null, "raman_active": false, "kinetic_energy": "Gd 100%"}, {"frequency_cm-1": 140, "symmetry": "T2g", "relative_intensity": null, "raman_active": true, "kinetic_energy": "Sr 95%"}, {"frequency_cm-1": 198, "symmetry": "T1u", "relative_intensity": 27, "raman_active": false, "kinetic_energy": "Gd 64%, Sr 27%"}, {"frequency_cm-1": 243, "symmetry": "T1u", "relative_intensity": 100, "raman_active": false, "kinetic_energy": "O 80%, Gd 19%", "motion": "stretches Gd–O"}, {"frequency_cm-1": 248, "symmetry": "A2u", "relative_intensity": null, "raman_active": false, "kinetic_energy": "Gd 100%"}, {"frequency_cm-1": 263, "symmetry": "T2u", "relative_intensity": null, "raman_active": false, "kinetic_energy": "O 96%", "motion": "stretches Gd–O"}, {"frequency_cm-1": 316, "symmetry": "T1g", "relative_intensity": null, "raman_active": false, "kinetic_energy": "O 100%", "motion": "stretches Gd–O"}, {"frequency_cm-1": 335, "symmetry": "Eg", "relative_intensity": null, "raman_active": true, "kinetic_energy": "O 100%", "motion": "stretches Gd–O"}, {"frequency_cm-1": 359, "symmetry": "Eu", "relative_intensity": null, "raman_active": false, "kinetic_energy": "O 100%", "motion": "stretches Gd–O"}, {"frequency_cm-1": 382, "symmetry": "T1u", "relative_intensity": 40, "raman_active": false, "kinetic_energy": "O 92%", "motion": "stretches Sr–O and Gd–O"}, {"frequency_cm-1": 385, "symmetry": "T2g", "relative_intensity": null, "raman_active": true, "kinetic_energy": "O 95%", "motion": "stretches Sr–O and Gd–O"}, {"frequency_cm-1": 472, "symmetry": "A2u", "relative_intensity": null, "raman_active": false, "kinetic_energy": "O 100%", "motion": "stretches Sr–O and Gd–O"}, {"frequency_cm-1": 495, "symmetry": "T2g", "relative_intensity": null, "raman_active": true, "kinetic_energy": "O 100%", "motion": "stretches Gd–O"}, {"frequency_cm-1": 544, "symmetry": "A1g", "relative_intensity": null, "raman_active": true, "kinetic_energy": "O 100%", "motion": "stretches Sr–O and Gd–O"}]}, "ground_state": {"method": "r²SCAN", "program": "dft", "energy_above_hull_meV_per_atom": 26, "magnetic_order": "antiferromagnetic"}, "notes_on_the_results": {"notes": ["The Born charges, as means over directions and each element's atoms, are 2.50 for Sr, 3.69 for Gd and −2.47 for O. A line's dipole needn't follow from the mean Born charges, since their principal values run from 2.99 to 5.07 for Gd. A flat surface's strongest phonon polariton, at which the permittivity is −1, lies at 502 cm⁻¹.", "The remaining notes are on the crystal's structure and ground state.", "The crystal lies 26 meV per atom above another structure of this formula, a measured one (COD 1532402) in space group Pnma."]}, "run_times": {"this_property": ["r²SCAN finite-difference Γ-point phonons with their ground state (14 atoms, 4×4×4 k-mesh, spin-polarised): 8.6 min on 16 vCPUs (AMD EPYC).", "r²SCAN single point with Berry-phase polarisation, 5 runs (14 atoms, 4×4×4 k-mesh, spin-polarised): 71 s to 2.4 min each on 4 vCPUs (AMD EPYC), summing to 9.2 min.", "r²SCAN single point with Berry-phase polarisation, 4 runs (14 atoms, 4×4×4 k-mesh, spin-polarised): 57 to 80 s each on 16 vCPUs (AMD EPYC), summing to 4.6 min.", "HSE06 single point (14 atoms, 2×2×2 k-mesh, spin-polarised): 17 s on 16 vCPUs (AMD EPYC).", "HSE06 DFPT permittivity and Born charges with their ground state (14 atoms, 2×2×2 k-mesh, 4×4×4 k-mesh for the field's response in a reduced basis, 2×2×2 k-mesh for the exact exchange in that response, spin-polarised): 28 min on 16 vCPUs (AMD EPYC).", "Together these used 12 vCPU-hours."]}}